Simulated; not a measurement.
{"formula": "NbO(PO4)", "space_group": "Cc", "property": "electric field gradients and quadrupole couplings", "method": {"name": "r²SCAN", "program": "dft", "known_error": "In our tests on 74 crystals, 83 quadrupole couplings of various elements lay typically 10% from the measured ones, and within 25% four times in five, though small ones can be far off."}, "notes": ["The gradients are for atoms at rest. Vzz is the tensor's principal value of largest size. A coupling is the size of eQVzz/h, for the isotope's tabulated quadrupole moment Q (Stone, IAEA, INDC(NDS)-0833, 2021). A site's number counts its element's sites in the structure's order.", "The remaining notes are on the crystal's structure and ground state.", "In a wide-gap oxide of Ti, V, Nb, Ta, Mo or W, the gap in r²SCAN is typically 0 to 15% below the measured edge of absorption, by our tests."], "values": {"sites": {"Nb": {"Vzz_1e21_V_per_m2": -8.38, "asymmetry": 0.44, "Vzz_axis": "at 19° to its shortest bond (to O)", "isotope": "93Nb", "quadrupole_coupling_size_MHz": 64.9, "highest_NQR_line_MHz": 10.6}, "P": {"Vzz_1e21_V_per_m2": 1.17, "asymmetry": 0.76}, "O1": {"Vzz_1e21_V_per_m2": 9.47, "asymmetry": 0.09, "isotope": "17O", "quadrupole_coupling_size_MHz": 5.86, "highest_NQR_line_MHz": 1.76}, "O2": {"Vzz_1e21_V_per_m2": 9.89, "asymmetry": 0.2, "isotope": "17O", "quadrupole_coupling_size_MHz": 6.12, "highest_NQR_line_MHz": 1.82}, "O3": {"Vzz_1e21_V_per_m2": -1.6, "asymmetry": 0.56, "isotope": "17O", "quadrupole_coupling_size_MHz": 0.992, "highest_NQR_line_MHz": 0.282}, "O4": {"Vzz_1e21_V_per_m2": 9.87, "asymmetry": 0.2, "isotope": "17O", "quadrupole_coupling_size_MHz": 6.11, "highest_NQR_line_MHz": 1.82}, "O5": {"Vzz_1e21_V_per_m2": 9.3, "asymmetry": 0.02, "isotope": "17O", "quadrupole_coupling_size_MHz": 5.76, "highest_NQR_line_MHz": 1.73}}}, "structure": {"cell": {"a": 7.483, "b": 7.35, "c": 7.514, "beta": 119.33}, "sites": [["Nb", "4a", 0, 0.2383, 0], ["P", "4a", 0.2231, 0.3731, 0.7243], ["O", "4a", 0.0584, 0.4967, 0.5609], ["O", "4a", 0.1264, 0.2518, 0.8186], ["O", "4a", 0.225, 0.1735, 0.2256], ["O", "4a", 0.3172, 0.2543, 0.6253], ["O", "4a", 0.3917, 0.4908, 0.8924]], "relaxed_in": "r²SCAN", "starting_structure": "a calculated one from the Open Quantum Materials Database"}, "ground_state": {"method": "r²SCAN", "program": "dft", "energy_above_hull_meV_per_atom": 11, "magnetic_order": "none"}, "notes_on_the_results": {"notes": ["By Löwdin's projections, Nb's d orbitals hold 2.93 electrons, and dxy + dx²−y² − (dxz + dyz)/2 − dz² is −0.21, with z along the axis of Vzz. These counts move charge from anions to cations, so they compare only between sites with like neighbours, and to about 0.03 electron. A positive imbalance makes Vzz more positive, but uneven p orbitals, which aren't counted, often outweigh it.", "The remaining notes are on the crystal's structure and ground state.", "The crystal lies 11 meV per atom above another structure of this formula, a measured one (COD 8103499) in space group P2_1/c."]}, "run_times": {"this_property": ["r²SCAN single point with electric field gradients (14 atoms, 243 k-points): 11 s on 16 vCPUs (AMD EPYC).", "r²SCAN single point (14 atoms, 243 k-points): 10 s on 16 vCPUs (AMD EPYC).", "Together these used 5.6 vCPU-minutes."]}}